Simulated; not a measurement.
{"formula": "Ni5O4(AsO4)2", "space_group": "C2", "property": "refractive index and optical absorption", "method": {"name": "r²SCAN+U by independent particles, moved to HSE06's gap, without excitons, local fields, phonons or spin–orbit coupling", "program": "dft", "known_error": "We have no test on magnets, and in our tests on 54 other crystals with direct gaps over 1.2 eV, it missed the refractive index measured below the gap by 3% on average."}, "notes": ["HSE06 can hold up moments and open a false gap in a compound that is really a metal, as many with one d electron or a mixed valence are.", "The onsets share the error of HSE06's gap. In our tests on 44 magnetic insulators of 3d metals, HSE06 missed the measured gap, mostly an edge of absorption, by 0.7 eV on average, and was usually too wide.", "Coordinates of k are in the reciprocal axes of the conventional cell.", "The remaining notes are on the crystal's structure and ground state.", "In our tests on oxides, the gap in r²SCAN with a U missed measured ones by 0.5 eV on average, and was about as often too wide as too narrow.", "r²SCAN+U can choose the wrong magnetic order, or give one to a crystal that really has none.", "With a U, an order of the d orbitals can distort a crystal far more than it really does."], "caution": "Some of these results are doubtful; see the notes after them.", "values": {"refractive_index_at_long_wavelengths": 2.52, "electronic_permittivity": 6.34, "refractive_index_at_589_nm": 2.29, "refractive_index_at_589_nm_by_polarisation": {"along b": 2.13, "at 45° from c": 2.13, "at 38° from a": 2.57}, "birefringence_at_long_wavelengths": 0.589, "birefringence_at_589_nm": 0.442, "abbe_number": null, "onset_of_direct_absorption_at_1_per_μm_eV": 1.58, "onset_above_band_gap_eV": 0.35, "onset_of_direct_absorption_at_10_per_μm_eV": 1.58, "direct_absorption_at_589_nm_per_μm": 0.75, "efficiency_of_an_ideal_solar_cell_0.5_μm_thick_by_direct_absorption_percent": 20.2}, "structure": {"cell": {"a": 9.328, "b": 8.63, "c": 5.054, "beta": 96.25}, "sites": [["Ni", "2a", 0, 0, 0], ["Ni", "2a", 0, 0.3314, 0], ["Ni", "2a", 0, 0.6637, 0], ["Ni", "2b", 0, 0.4887, 0.5], ["Ni", "2b", 0, 0.8428, 0.5], ["As", "4c", 0.1846, 0.1662, 0.5522], ["O", "4c", 0.0905, 0.4939, 0.8451], ["O", "4c", 0.0928, 0.8314, 0.8615], ["O", "4c", 0.1175, 0.1676, 0.8567], ["O", "4c", 0.1304, 0.009, 0.3735], ["O", "4c", 0.1305, 0.6623, 0.3836], ["O", "4c", 0.1309, 0.3276, 0.3768]], "relaxed_in": "r²SCAN+U (U = 2.4 eV on Ni)", "starting_structure": "a calculated one from the Materials Project"}, "ground_state": {"method": "r²SCAN+U", "program": "dft", "energy_above_hull_meV_per_atom": 96, "magnetic_order": "ferrimagnetic"}, "notes_on_the_results": {"notes": ["Every transition is moved up by 1.22 eV, which makes the least direct gap 1.58 eV, as in HSE06. The band gap in HSE06 is 1.23 eV, and without phonons nothing is absorbed between the two.", "The transition across r²SCAN+U's least direct gap, at a point near k = (0.42, 0, 0.19), is weak: its Kane energy 2|p|²/m is 0.04 eV, as a mean over polarisations. No transition at that point up to 3.0 eV higher has a mean Kane energy of 1 eV. But absorption is strong just above that gap, so the transition across the least direct gap doesn't describe the edge.", "Up to 9 eV, the mean ε₂, smoothed, has peaks of 7.5 at 1.7 eV, 5.0 at 2.6 eV and 3.6 at 5.7 eV.", "Light of 589 nm lies above the direct gap, so the index there is the real part of a complex one, which we haven't tested and which can change fast with the wavelength. The mean index rises by 1.4793 from 656 to 486 nm, for an Abbe number of 0.9, which doesn't count, since the crystal absorbs at or near those wavelengths.", "Sunlight (AM1.5G) offers 38.5 mA/cm² above the band gap of 1.23 eV, of which a film 500 nm thick on a mirror, with no reflection at its front, absorbs 23.8 by direct transitions. With only the radiative loss of a perfect absorber with that gap, a film's efficiency would be 20.2%. With so indirect a gap a real film also absorbs with a phonon's help, as silicon does, and could be far more efficient. That is as uncertain as the absorption near the edge.", "The shift exceeds the gap that it corrects, so the strength of the absorption near the edge is uncertain. Where that absorption is strong, the index is uncertain too, even at long wavelengths. In a magnet one shift for all transitions is crude, and those within an ion's own shell, which colour many such crystals, are missing.", "The remaining notes are on the crystal's structure and ground state.", "The crystal's relaxation began in space group C2/m with 19 atoms in the primitive cell, and didn't keep that symmetry."]}, "run_times": {"this_property": ["HSE06 single point with band energies (19 atoms, 32 k-points, bands at 4 k-points, spin-polarised): 98 s on 16 vCPUs (AMD EPYC).", "r²SCAN+U single point with independent-particle optics, 2 runs (19 atoms, 448 k-points, spin-polarised): 3.8 min (1 k-point for the optics, 47 empty bands) and 32 min (74 empty bands) on 16 vCPUs (AMD EPYC).", "Together these used 10 vCPU-hours."]}}